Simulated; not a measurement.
{"formula": "YbRu2O6", "space_group": "P-31m", "property": "relaxed structure and formation energy", "method": {"name": "r²SCAN", "program": "our DFT code", "known_error": "On oxides and halides in our tests, it missed measured formation enthalpies by 0.07 eV per atom and volumes by 1% on average. Its competing phases and elements may have used any of our builds. Put on one zero, their energies agreed within 0.13 meV per atom in nine of ten, but about one magnetic run in fifty ended in another state."}, "notes": ["A learned potential took the relaxation's first steps, and DFT finished it. No distortion of lower symmetry was looked for, except any that an order of spins or orbitals brings, so the crystal may be unstable against one.", "The values with spin–orbit coupling rest on a further run, with no atom moved and the spins started along c. All the others leave it out. In our tests on six compounds, our DFT code and VASP differed by 0.01 eV per atom on average in the coupling's effect on the formation energy.", "The hull is built from a list of measured and predicted phases of these elements, in the same method. Most of those were relaxed by a learned potential and then loosely by DFT, which in a few left the potential's cell as it was.", "In our tests the cohesive energies of 22 transition metals missed by 0.4 eV per atom on average, and a compound carries its elements' errors in proportion.", "The formation energy is relative to fcc Yb, hcp Ru and O₂ molecules.", "Our list of phases has no other structure of this formula, so none was compared.", "r²SCAN binds trivalent Yb too weakly, by about 0.6 eV for each Yb atom beyond its usual error, and divalent YbCl₂ by 0.4, in our tests against measurement. It also puts Yb's filled 4f levels too high, which narrows the gap of a compound of divalent Yb or closes it.", "Its gap is called direct or indirect in the zone of the magnetic cell, which is twice as large as the crystal's primitive cell and folds its bands.", "Beside the open 4f shell of trivalent Ce, Eu or Yb, the gap in r²SCAN usually opens at the 4f levels, and was 4 to 8 times too narrow in our tests on five oxides.", "The magnetic orders were compared without spin–orbit coupling, which is strong on Ru, and can change which is lowest.", "r²SCAN can choose the wrong magnetic order, or give one to a crystal that really has none."], "caution": "Some of these results are doubtful; see the notes after them.", "structure": {"cell": {"a": 5.081, "c": 4.868}, "sites": [["Yb", "1a", 0, 0, 0], ["Ru", "2d", "1/3", "2/3", 0.5], ["O", "6k", 0.3546, 0, 0.2777]], "relaxed_in": "r²SCAN", "before_relaxation": {"source": "a guess, made by putting other elements into another crystal's structure, and relaxing or resizing it with learned potentials", "space_group": "P-31m", "cell": {"a": 5.126, "c": 4.827}, "sites": [["Yb", "1a", 0, 0, 0], ["Ru", "2d", "1/3", "2/3", 0.5], ["O", "6k", 0.3557, 0, 0.2789]]}}, "values": {"formation_energy_eV_per_atom": -1.778, "energy_above_hull_meV_per_atom": 9, "cohesive_energy_eV_per_atom": 5.3, "band_gap_eV": 0.15, "gap_is_direct": false, "least_direct_gap_eV": 0.23, "density_g_per_cm3": 7.19, "volume_Å3_per_atom": 12.09, "magnetic_order": "antiferromagnetic", "kind_of_order_is_decided_in_this_method": false, "net_moment_μB_per_formula_unit": 0.0, "formation_energy_with_spin_orbit_eV_per_atom": -1.79, "band_gap_with_spin_orbit_eV": 0.15, "dimensions_of_bonding": 3, "is_polar": false, "nearest_neighbours_Å": {"Ru–O": 1.97, "Yb–O": 2.25}, "neighbours": {"Yb": "6 O at 2.25 Å [YbO₆ octahedron]", "Ru": "6 O at 1.97 Å [RuO₆ octahedron, angles 84 to 93°]", "O": "2 Ru at 1.97 Å (96° apart) and 1 Yb at 2.25 Å"}, "shortest_distances_of_other_pairs_Å": {"Ru–Ru": 2.93, "Yb–Ru": 3.81}, "lowest_mixture_of_other_formulas": [{"formula": "Yb2Ru2O7", "space_group": "Fd-3m", "share_of_atoms": 0.611, "formation_energy_eV_per_atom": -2.269, "structure_is_from": "the Materials Project"}, {"formula": "Ru2O5", "space_group": "C2/c", "share_of_atoms": 0.389, "formation_energy_eV_per_atom": -1.031, "structure_is_from": "Alexandria"}], "energy_above_that_mixture_meV_per_atom": 9}, "notes_on_the_results": {"notes": ["Through its 6 O, Yb shares corners with 12 Ru. Through its 6 O, Ru shares edges with 3 Ru, and corners with 6 Yb.", "The relaxed crystal is itself among the listed phases, one built by analogy with a form of SrRu₂O₆.", "The magnetic order is undecided, since the states that were compared may fill their orbitals differently.", "An earlier run with moments ended about 51 meV per atom below the ground state that is given, in a state of the electrons that the final runs didn't find again. So the crystal's energy is probably too high by about that, and the differences between its magnetic orders are in doubt.", "In its magnetic order, a distortion strains the crystal by up to 1.3% and shifts atoms by up to 0.07 Å, which is averaged out in the structure that is given. Before that averaging, Ru has 6 O at 1.94 to 2.00 Å; Yb has 6 O (2 at 2.24 and 4 at 2.26 Å).", "Spin–orbit coupling changes the gap by at most a third, and on average narrows the direct gaps by under a third of the least one, so the bands are taken not to be inverted by it."]}, "run_times": {"relaxation_and_ground_state": ["The learned potential PET-MAD, first guess at the structure, which DFT may not use (9 atoms): 15 s on 4 vCPUs (Intel Xeon).", "Our DFT code, r²SCAN single point, 13 runs (spin-polarised): from 31 s (9 atoms, 324 k-points, light settings) to 6.3 min (9 atoms, 384 k-points, light settings) on 4 vCPUs, summing to 25 min.", "Our DFT code, r²SCAN single point, 5 runs (spin-polarised): from 33 s (18 atoms, 196 k-points, light settings) to 11 min (18 atoms, 224 k-points) on 16 vCPUs (Intel Xeon), summing to 18 min.", "Our DFT code, r²SCAN single point, 2 runs (18 atoms, spin-polarised): 7.7 min (432 k-points) and 30 min (486 k-points) on 32 vCPUs (Intel Xeon).", "Our DFT code, r²SCAN relaxation, 3 runs (9 atoms, spin-polarised): from 69 s to 3.2 min (both of those: 392 k-points, 7 steps) on 16 vCPUs (Intel Xeon), summing to 5.8 min.", "Our DFT code, r²SCAN relaxation, 2 runs (18 atoms, spin-polarised): 20 min (432 k-points, 6 steps) and 34 min (180 k-points, 14 steps) on 32 vCPUs (Intel Xeon).", "Our DFT code, r²SCAN single point, 6 runs (9 atoms, light settings): from 5 s (7×7×7 k-mesh) to 42 s (6×6×6 k-mesh, spin-polarised) on 4 vCPUs, summing to 2.0 min.", "Our DFT code, r²SCAN single point, 9 runs (18 atoms, spin-polarised): from 8 s (162 k-points, light settings) to 77 s (486 k-points) on 16 vCPUs, summing to 4.2 min.", "Our DFT code, r²SCAN relaxation, 6 runs (spin-polarised): from 23 s (9 atoms, 1,100 k-points, 7 steps) to 58 s (18 atoms, 180 k-points, 11 steps) on 16 vCPUs (Intel Xeon), summing to 3.9 min.", "Our DFT code, r²SCAN single point with band energies, 4 runs (18 atoms, spin-polarised): from 14 s (60 k-points, bands at 15 k-points) to 49 s (224 k-points, bands at 306 k-points) on 16 vCPUs, summing to 2.3 min.", "Our DFT code, r²SCAN+SOC single point with band energies, 2 runs (18 atoms, 60 k-points): 47 s (with a search for the band edges over many further k-points) and 65 s (bands at 15 k-points) on 16 vCPUs (Intel Xeon).", "Together these used 60 vCPU-hours."]}}